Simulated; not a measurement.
{"formula": "Sc2Se", "space_group": "C2/m", "property": "band gap", "method": {"name": "HSE06, without phonons or spin–orbit coupling", "program": "dft", "known_error": "In our tests HSE06 closed several narrow gaps, of up to 0.3 eV, and an optical one of 0.75 eV. A zero can also be false where the real crystal has a lower symmetry."}, "notes": ["The calculation keeps the crystal's symmetry, so it could miss a gap that needs orbitals or charges to order, or atoms to pair."], "caution": "The crystal's structure or ground state is in some doubt; see the notes after the results.", "structure": {"cell": {"a": 10.615, "b": 3.555, "c": 7.539, "beta": 118.88}, "sites": [["Sc", "4i", 0.0654, 0, 0.3421], ["Sc", "4i", 0.3506, 0, 0.9501], ["Se", "4i", 0.3345, 0, 0.3188]], "relaxed_in": "r²SCAN", "starting_structure": "a calculated one from the Alexandria database"}, "values": {"band_gap_eV": 0.0}, "ground_state": {"method": "r²SCAN", "program": "dft", "energy_above_hull_meV_per_atom": 105, "band_gap_eV": 0.0, "magnetic_order": "none"}, "notes_on_the_results": {"notes": ["The remaining notes are on the crystal's structure and ground state.", "Another structure of this formula, one built by analogy with a form of Sc₂Te, in space group Pnma, lies 79 meV per atom below the crystal."]}, "run_times": {"this_property": ["HSE06 single point with band energies (6 atoms, 135 k-points, bands at 11 k-points): 37 s on 16 vCPUs (Intel Xeon)."]}}